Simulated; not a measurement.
{"title": "The residual resistivity of CoAl (CsCl type) with a long-range order of 0.00", "composition, at.%": {"Co": 50.0, "Al": 50.0}, "the perfect crystal": "CoAl (CsCl type), Pm-3m (221)", "series": ["The residual resistivity of CoAl (CsCl type) as it loses its order", "The residual resistivity of aluminides with a long-range order of about 0"], "method": "The Kubo–Greenwood formula, summed by our own script on the levels and velocities of plane-wave PAW DFT in VASP 6.6.1, in PBEsol, r²SCAN and LDA, all on structures that PBEsol relaxed at 400 eV on 2×2×2 k-points. Each method has one self-consistent run on each cell, on 8 other inequivalent k-points, at 400 eV, with a Gaussian smearing of 0.1 eV and the PBE PAW datasets Al and Co. The moments are collinear and began parallel, but were free to turn over, and no other magnetic order was tried. Each spin's resistivity is fitted alone, and the two are combined in parallel, as if no spin flipped. PBEsol comes first, since r²SCAN tends to overestimate metals' moments. Since weak moments are easily lost, each run's charge first settled without spin, and moments of 0.8 μB on each Co then had 20 steps of plain mixing, before Pulay's. The atoms' relaxation lacked that care, and may have had smaller moments or none. The perfect crystal was run without spin, though r²SCAN gives it moments in some of our other runs. A periodic cell conducts perfectly by itself, so each one's conductivity, as a mean over directions, was summed with an added scattering rate η of 0.1 to 0.5 eV (a Lorentzian's half width), and fitted to 1/(ρ + aη) + cη. The result is the cells' mean ρ, and the extrapolation is our own. The atoms are at rest, so it leaves out phonons, as well as grain boundaries, surfaces, spin–orbit coupling and localisation beyond the cell.", "structures found by": "Three supercells of different shapes each had 106 Co and 106 Al sites. In each, 53 random atoms of each element swapped places. The long-range order is 1 less the shares of each element's sites that hold the other, so that 0 is random. Each cell was shaken and relaxed on the learned potential PET-MAD, and PBEsol then relaxed its atoms and its cell. The disorder is frozen in, and wasn't annealed. We didn't calculate whether the crystal would hold so much, or would hold it in this form, so a real film may instead have other defects, clusters or a second phase.", "our tests": "We compared about 680 of our results with about 3 defects for each 100 sites, in PBEsol, with the dilute limit by another method and program, which they needn't match exactly. In hosts with ample carriers, about 530 defects with no spin gave a median of 0.99 times that limit, with four fifths between 0.78 and 1.22 times, and all between 0.3 and 2.5. Another 70 weak scatterers, whose limit is under 5 µΩ·cm, gave 0.8 to 2.3 times, and 34 that were run with spin 0.2 to 1.9. In semimetals and other hosts with few carriers, 46 gave 0.1 to 3.3 times. That leaves out the cases that we call unresolved and ten whose guests lay in another place, and no larger amount was compared. The functionals share these errors, so their spread is no bound on them.", "lab check": "This method narrowly passed its lab check on crystals. r²SCAN (or PBEsol, for three with moments) was off by a factor of 1.32 on average, where our limit for passing is 1.35, against the measured residual resistivities of 21 crystals with 2 to 26% of vacancies or solutes. It gave 0.6 to 1.3 times the measured value, but 3.5 times for one nitride whose perfect crystal is unstable. It put in the right order all ten pairs that differ only in amount, and whose measured values differ by over 20%. None had interstitials or exchanged atoms, and none was of NiAl, TiN, Ru, Mo, Rh or Ir.", "doubts": ["Its moments began parallel, and its electrons' spins never flip. Unaligned moments or spin–orbit coupling could raise the value. r²SCAN tends to overestimate metals' moments.", "Some of these results are doubtful; see the notes after them."], "results": {"PBEsol": {"the residual resistivity, in µΩ·cm": 148, "the same from each cell alone, µΩ·cm": [146, 148, 150], "the same from η of 0.2 to 0.6 eV, µΩ·cm": 147, "the same for each spin alone, along the starting moments and against them, as a mean over the cells with spin, µΩ·cm": [240, 400], "states at the Fermi level, per eV and atom": 0.83, "the perfect crystal's states there": 0.36, "energy over the perfect crystal, eV per atom": 0.367, "mean and largest size of an atom's moment, μB": [0.27, 1.42], "each cell's net moment and the sum of its atoms' moments' sizes, μB": [[58.9, 61.2], [57.1, 59.2], [51.6, 53.9]]}, "r²SCAN": {"the residual resistivity, in µΩ·cm": 130, "the same from each cell alone, µΩ·cm": [124, 141, 126], "the same from η of 0.2 to 0.6 eV, µΩ·cm": 130, "the same for each spin alone, along the starting moments and against them, as a mean over the cells with spin, µΩ·cm": [170, 620], "states at the Fermi level, per eV and atom": 0.55, "energy over the perfect crystal, eV per atom": 0.369, "mean and largest size of an atom's moment, μB": [0.56, 1.8], "each cell's net moment and the sum of its atoms' moments' sizes, μB": [[112.5, 117.4], [111.6, 117.2], [114.3, 119.4]]}, "LDA": {"the residual resistivity, in µΩ·cm": 152, "the same from each cell alone, µΩ·cm": [147, 153, 156], "the same from η of 0.2 to 0.6 eV, µΩ·cm": 151, "the same for each spin alone, along the starting moments and against them, as a mean over the cells with spin, µΩ·cm": [260, 370], "states at the Fermi level, per eV and atom": 0.89, "the perfect crystal's states there": 0.37, "energy over the perfect crystal, eV per atom": 0.385, "mean and largest size of an atom's moment, μB": [0.19, 1.24], "each cell's net moment and the sum of its atoms' moments' sizes, μB": [[43.3, 44.6], [40.1, 41.3], [35.7, 36.9]]}}, "the methods' range, as % of their mean": 15, "the relaxed cells, in PBEsol": {"density, g/cm³": 5.92, "the perfect crystal's density, g/cm³": 6.36, "swelling over the perfect crystal with as many sites, % by volume (unsure by 0.5 points or more)": 7.3, "the largest principal strain of any cell against the perfect crystal, at equal volumes, % (unsure by up to 2 points)": 10.9, "rms move of the atoms from their sites, Å": 0.46, "shortest and typical distance from an atom of the first element to the nearest of the second, Å": {"Al–Al": [2.45, 2.57], "Al–Co": [2.24, 2.38], "Co–Co": [2.24, 2.44]}}, "the first cell": {"vectors, Å": [[0.049, -12.025, 5.72], [2.656, -6.514, -12.42], [12.816, 3.06, 3.088]], "atoms, Å": [["Al", 4.14, -10.73, -7.89], ["Al", 2.98, -15.39, -6.0], ["Al", 3.91, -13.95, -2.29], ["Al", 2.71, -12.63, -6.69], ["Al", 2.68, -11.7, -3.18], ["Al", 2.69, -9.66, -9.79], ["Al", 3.97, -8.02, -8.24], ["Al", 2.63, -9.14, -6.19], ["Al", 4.09, -7.41, -4.83], ["Al", 3.71, -7.99, -2.11], ["Al", 2.55, -9.05, -0.15], ["Al", 3.87, -7.25, 1.59], ["Al", 2.62, -9.48, 2.44], ["Al", 2.41, -6.0, -9.34], ["Al", 3.84, -4.7, -7.54], ["Al", 3.31, -4.91, -5.1], ["Al", 2.58, -5.82, -2.86], ["Al", 4.06, -4.75, 1.07], ["Al", 3.7, -13.26, 1.32], ["Al", 2.69, -2.7, 0.22], ["Al", 4.06, -1.13, 1.62], ["Al", 6.61, -13.68, -4.77], ["Al", 5.15, -15.65, -4.1], ["Al", 6.67, -14.13, -2.16], ["Al", 5.33, -12.69, -6.71], ["Al", 5.29, -11.95, -3.17], ["Al", 6.31, -11.0, 0.72], ["Al", 6.69, -8.42, -8.27], ["Al", 5.59, -9.27, -6.1], ["Al", 5.36, -9.47, -3.56], ["Al", 5.2, -8.85, -0.19], ["Al", 5.23, -9.52, 2.53], ["Al", 6.6, -7.83, 3.79], ["Al", 5.08, -8.93, 5.99], ["Al", 9.33, -13.75, -4.62], ["Al", 5.4, -6.1, -9.18], ["Al", 6.31, -5.19, -5.2], ["Al", 5.23, -6.05, -2.84], ["Al", 6.37, -4.36, -1.11], ["Al", 9.07, -10.62, -8.0], ["Al", 5.13, -3.0, -5.97], ["Al", 6.48, -13.4, 1.38], ["Al", 4.9, -3.42, -3.24], ["Al", 7.86, -12.72, -6.97], ["Al", 8.98, -11.06, -5.21], ["Al", 8.02, -11.88, -2.9], ["Al", 8.94, -11.04, 0.87], ["Al", 7.57, -11.79, 3.15], ["Al", 9.14, -7.46, -4.68], ["Al", 9.07, -7.96, -2.03], ["Al", 7.74, -8.85, -0.01], ["Al", 7.84, -9.04, 6.11], ["Al", 9.07, -4.54, -7.59], ["Al", 7.78, -6.68, -6.75], ["Al", 7.84, -5.99, -2.99], ["Al", 9.27, -4.57, -1.14], ["Al", 8.07, -2.86, -5.9], ["Al", 7.6, -3.47, -3.38], ["Al", 8.77, -1.92, -1.62], ["Al", 8.0, -6.36, 5.43], ["Al", 11.71, -11.36, -5.29], ["Al", 11.71, -10.51, -1.66], ["Al", 10.11, -12.66, -0.92], ["Al", 11.67, -10.84, 0.98], ["Al", 10.26, -11.8, 2.97], ["Al", 10.32, -8.97, -6.45], ["Al", 10.43, -9.55, -3.64], ["Al", 10.38, -8.89, -0.05], ["Al", 11.56, -7.52, 1.62], ["Al", 11.56, -7.99, 4.19], ["Al", 11.59, -7.44, 7.39], ["Al", 10.26, -6.25, -9.22], ["Al", 11.3, -4.91, 1.0], ["Al", 11.63, -4.42, 4.66], ["Al", 14.34, -11.29, -5.23], ["Al", 11.51, -1.53, -4.57], ["Al", 10.21, -3.75, -3.63], ["Al", 11.4, -2.04, -1.8], ["Al", 11.44, -1.38, 1.75], ["Al", 10.01, -3.42, 2.69], ["Al", 11.54, -1.81, 4.29], ["Al", 10.08, -0.19, -0.15], ["Al", 11.49, 1.6, 1.17], ["Al", 10.16, 0.3, 3.37], ["Al", 12.74, -15.66, -3.73], ["Al", 12.83, -12.39, -3.24], ["Al", 14.33, -10.6, -1.55], ["Al", 13.18, -12.94, -0.74], ["Al", 14.23, -10.93, 1.0], ["Al", 13.11, -11.99, 3.0], ["Al", 12.8, -9.22, -6.2], ["Al", 13.97, -7.67, -4.68], ["Al", 13.98, -8.04, -2.12], ["Al", 1.45, -10.47, 4.57], ["Al", 13.94, -5.1, -5.22], ["Al", 14.17, -4.49, -1.48], ["Al", 12.78, -6.49, -0.53], ["Al", 12.89, -5.84, 3.02], ["Al", 1.49, -7.69, 3.89], ["Al", 12.89, -3.55, -3.56], ["Al", 12.75, -3.01, 0.22], ["Al", 1.39, -4.41, -1.19], ["Al", 1.42, -5.18, 1.38], ["Al", 12.92, -0.26, -0.26], ["Al", 1.5, -1.56, -1.94], ["Al", 12.85, 0.52, 3.22], ["Co", 15.4, -9.2, -6.09], ["Co", 12.86, 2.8, 2.83], ["Co", 4.07, -17.39, -5.39], ["Co", 4.01, -13.49, -4.73], ["Co", 2.71, -15.56, -3.62], ["Co", 3.96, -10.98, -5.33], ["Co", 4.0, -10.42, -1.62], ["Co", 2.59, -12.29, -0.71], ["Co", 3.92, -10.82, 0.83], ["Co", 2.71, -11.77, 2.87], ["Co", 3.9, -10.41, 4.47], ["Co", 2.65, -9.36, -3.74], ["Co", 4.06, -7.87, 3.98], ["Co", 2.53, -6.69, -6.68], ["Co", 3.84, -4.35, -1.34], ["Co", 2.58, -6.45, -0.44], ["Co", 2.8, -5.78, 3.22], ["Co", 6.63, -10.77, -7.75], ["Co", 2.76, -14.87, -0.32], ["Co", 2.48, -3.35, -3.38], ["Co", 3.92, -1.76, -1.79], ["Co", 2.64, -0.29, -0.22], ["Co", 6.54, -17.27, -5.49], ["Co", 5.3, -15.22, -6.53], ["Co", 6.65, -11.3, -5.1], ["Co", 6.56, -10.41, -1.61], ["Co", 5.12, -12.6, -0.73], ["Co", 5.16, -11.93, 2.89], ["Co", 6.43, -10.26, 4.55], ["Co", 5.29, -9.77, -9.79], ["Co", 6.56, -7.53, -4.58], ["Co", 6.57, -7.92, -2.04], ["Co", 6.42, -7.34, 1.45], ["Co", 6.43, -4.49, -7.56], ["Co", 5.29, -6.74, -6.81], ["Co", 5.11, -6.42, -0.44], ["Co", 6.54, -4.9, 1.23], ["Co", 5.23, -5.76, 3.05], ["Co", 6.39, -1.88, -1.88], ["Co", 5.2, -2.68, 0.12], ["Co", 6.46, -1.27, 1.66], ["Co", 5.2, -3.23, 2.51], ["Co", 9.09, -8.16, -8.36], ["Co", 5.19, -0.21, -0.4], ["Co", 6.29, 1.21, 1.32], ["Co", 7.75, -15.68, -3.93], ["Co", 9.04, -14.17, -2.33], ["Co", 9.24, -10.36, -1.5], ["Co", 7.7, -12.52, -0.56], ["Co", 9.04, -10.3, 4.44], ["Co", 7.97, -9.13, -6.15], ["Co", 7.9, -9.44, -3.6], ["Co", 8.98, -7.36, 1.57], ["Co", 7.79, -9.46, 2.4], ["Co", 9.05, -7.91, 3.93], ["Co", 11.67, -13.79, -4.88], ["Co", 7.78, -6.15, -9.16], ["Co", 8.78, -5.06, -5.08], ["Co", 7.67, -6.39, -0.42], ["Co", 8.89, -4.93, 1.17], ["Co", 7.81, -5.8, 3.04], ["Co", 8.95, -4.24, 4.74], ["Co", 9.07, -1.51, -4.05], ["Co", 7.68, -2.82, 0.29], ["Co", 8.92, -1.3, 1.73], ["Co", 7.65, -3.21, 2.61], ["Co", 11.64, -8.21, -8.27], ["Co", 7.61, -0.24, -0.15], ["Co", 9.02, 1.22, 1.4], ["Co", 10.27, -15.81, -3.84], ["Co", 11.49, -14.22, -2.27], ["Co", 10.42, -11.98, -3.36], ["Co", 11.61, -10.49, 4.45], ["Co", 11.57, -7.63, -4.61], ["Co", 11.58, -8.04, -2.11], ["Co", 10.26, -9.44, 2.42], ["Co", 10.18, -8.76, 5.96], ["Co", 11.61, -4.67, -7.5], ["Co", 10.36, -6.58, -6.71], ["Co", 11.46, -5.22, -5.11], ["Co", 10.38, -6.09, -2.99], ["Co", 11.68, -4.4, -1.55], ["Co", 10.32, -6.55, -0.42], ["Co", 10.34, -5.9, 3.1], ["Co", 10.37, -6.29, 5.59], ["Co", 10.4, -3.13, -6.01], ["Co", 10.24, -2.76, 0.17], ["Co", 14.14, -4.67, -7.64], ["Co", 14.23, -14.18, -2.53], ["Co", 1.32, -13.32, 1.29], ["Co", 13.02, -9.85, -3.68], ["Co", 12.98, -9.07, -0.08], ["Co", 1.25, -10.45, -1.63], ["Co", 12.91, -9.4, 2.51], ["Co", 1.33, -10.96, 0.89], ["Co", 13.01, -8.78, 5.93], ["Co", 12.82, -6.72, -6.65], ["Co", 12.88, -6.06, -3.11], ["Co", 1.26, -7.92, -2.08], ["Co", 1.39, -7.55, 1.49], ["Co", 12.96, -6.34, 5.7], ["Co", 12.78, -3.21, -6.09], ["Co", 14.05, -1.49, -4.31], ["Co", 13.8, -2.11, -1.72], ["Co", 12.75, -3.29, 2.67], ["Co", 3.99, -7.72, -10.68]]}, "notes_on_the_results": {"doubts": ["In the relaxation up to 16% of a cell's atoms on sites moved by over 0.6 Å, so the lattice has partly rebuilt itself, and the name says only how it began.", "A cell changed its shape by 11%, which a film's surroundings might not allow."]}, "run_times": ["relaxations with the learned potential PET-MAD, and not DFT, 4 runs (212 atoms): 36 to 142 s each on 4 vCPUs (AMD EPYC).", "PBEsol test for moments, in VASP, 4 runs (212 atoms): 1,683 to 5,061 s each on 32 vCPUs (AMD EPYC).", "PBEsol relaxation, in VASP, 7 runs (212 atoms): 513 to 13,840 s each on 32 vCPUs (AMD EPYC).", "r²SCAN single point with optical matrix elements, in VASP, 6 runs (212 atoms): 1,456 to 22,246 s each on 32 vCPUs (AMD EPYC, Intel Xeon).", "PBEsol single point with optical matrix elements, in VASP, 6 runs (212 atoms): 1,378 to 10,997 s each on 32 vCPUs (AMD EPYC, Intel Xeon).", "LDA single point with optical matrix elements, in VASP, 6 runs (212 atoms): 1,866 to 22,187 s each on 32 vCPUs (AMD EPYC, Intel Xeon)."]}